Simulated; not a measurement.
{"formula": "Rb2TmYTe4", "space_group": "P2/m", "property": "orbital make-up of the electronic states", "method": {"name": "r²SCAN+rVV10, with Löwdin's projections of the states", "program": "our DFT code", "known_error": "In our tests on 61 crystals, our DFT code and VASP agreed within 0.05 eV on a centre and 1 point on a share nine times in ten, but another choice of orbitals often changes a share by 10 to 60% of itself, and typically moves a centre by 0.1 eV, or by 0.3 for an early metal's d and 0.7 for a metal's p."}, "notes": ["Our DFT code projects the states on free atoms' orbitals, made orthogonal by Löwdin's method, and our own script averages over energy, so counts and shares are approximate.", "A shell's centre is the mean energy of the middle 80% of its filled states, over all its element's atoms, and its marks are the means around their 10% and 90% points. Its count includes its share of the bonds, so a formally empty shell has one too.", "Energies are from the valence-band top, and states are counted down to −17 eV. A shell may have gaps between its marks, so its centre is a mean and needn't be a level. Weight in a distant band can pull a mark far out, and the centre too.", "The shares of the highest filled and the lowest empty state are means over any states that are degenerate with them. Those within 0.3 eV can differ, since a flatter band nearby can outweigh that state.", "The rest of the states lies in shells that aren't named, such as most elements' outer s, or in no orbital, as between the atoms. Most metals' empty p shells aren't projected on, so their neighbours' counts and shares take in part of that weight.", "The d shells of Tm and Y are wide enough to take in part of the neighbours' states, so their weight in the filled states can be too high.", "These states are calculated without spin–orbit coupling, which would split Rb 4p and Te 5p.", "The remaining notes are on the crystal's structure and ground state.", "Tm is calculated as trivalent, with its 4f electrons held in the core, so their moment and levels are left out. Its PAW file is pslibrary's, regenerated with an added f projector that was set by agreement with VASP.", "Tm's empty 4f level may really lie below the conduction band, and narrow the gap.", "The ground state leaves out spin–orbit coupling, which may narrow its gap.", "The gap in r²SCAN+rVV10 is typically 20 to 30% too narrow, by our tests."], "values": {"filled_shells": {"Rb 4p": {"electrons_per_atom": 6.0, "centre_eV": -11.24, "lower_mark_eV": -11.5, "upper_mark_eV": -10.8}, "Tm 5d": {"electrons_per_atom": 1.8, "centre_eV": null, "lower_mark_eV": null, "upper_mark_eV": -1.2}, "Y 4d": {"electrons_per_atom": 1.8, "centre_eV": null, "lower_mark_eV": null, "upper_mark_eV": -1.2}, "Te 5s": {"electrons_per_atom": 1.7, "centre_eV": -10.11, "lower_mark_eV": -10.9, "upper_mark_eV": -9.6}, "Te 5p": {"electrons_per_atom": 4.8, "centre_eV": -1.73, "lower_mark_eV": -2.9, "upper_mark_eV": -0.7}}, "shares_within_0.3_eV_of_the_valence_band_top_percent": {"Te 5p": 95, "Y 4d": 2, "Tm 5d": 2, "the rest": 2}, "shares_within_0.3_eV_of_the_conduction_band_bottom_percent": {"Y 4d": 44, "Tm 5d": 32, "Te 5p": 7, "the rest": 17}, "shares_of_the_highest_filled_state_percent": {"Te 5p": 99, "the rest": 1}, "shares_of_the_lowest_empty_state_percent": {"Y 4d": 40, "Tm 5d": 37, "Te 5p": 5, "the rest": 18}}, "structure": {"cell": {"a": 7.724, "b": 4.458, "c": 8.814, "beta": 106.98}, "sites": [["Rb", "1a", 0, 0, 0], ["Rb", "1e", 0.5, 0.5, 0], ["Tm", "1f", 0, 0.5, 0.5], ["Y", "1g", 0.5, 0, 0.5], ["Te", "2m", 0.23, 0, 0.6997], ["Te", "2n", 0.263, 0.5, 0.2987]], "relaxed_in": "r²SCAN+rVV10", "starting_structure": "a calculated one from the Alexandria database"}, "ground_state": {"method": "r²SCAN+rVV10", "program": "our DFT code", "energy_above_hull_meV_per_atom": 0, "magnetic_order_without_4f_moments": "none"}, "notes_on_the_results": {"notes": ["Part of Tm 5d lies far down, among the s bands, which pull its lower mark down to −9.3 eV, and can pull its centre too, which comes out at −2.58 eV, so neither is given as a value.", "Part of Y 4d lies far down, among the s bands, which pull its lower mark down to −8.6 eV, and can pull its centre too, which comes out at −2.41 eV, so neither is given as a value.", "The highest energy at which Rb 4p holds most of the states is −11.06 eV, and the next band begins 0.15 eV above that."]}, "run_times": {"this_property": ["Our DFT code, r²SCAN+rVV10 single point with density of states (8 atoms, 72 k-points, 728-point k-mesh for the density of states): 18 s on 16 vCPUs (AMD EPYC)."]}}